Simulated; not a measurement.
{"formula": "Sc5Co4Pt", "space_group": "P4/mmm", "property": "orbital make-up of the electronic states", "method": {"name": "r²SCAN, with Löwdin's projections of the states", "program": "our DFT code", "known_error": "In our tests on 61 crystals, our DFT code and VASP agreed within 0.05 eV on a centre and 1 point on a share nine times in ten, but another choice of orbitals often changes a share by 10 to 60% of itself, and typically moves a centre by 0.1 eV, or by 0.3 for an early metal's d and 0.7 for a metal's p."}, "notes": ["Our DFT code projects the states on free atoms' orbitals, made orthogonal by Löwdin's method, and our own script averages over energy, so counts and shares are approximate.", "A shell's centre is the mean energy of the middle 80% of its filled states, over all its element's atoms, and its marks are the means around their 10% and 90% points. Its count includes its share of the bonds, so a formally empty shell has one too.", "Energies are from the Fermi level, and states are counted down to −12 eV, or −17 for Sc 3d. A shell may have gaps between its marks, so its centre is a mean and needn't be a level. Weight in a distant band can pull a mark far out, and the centre too.", "Densities of states are of both spins, and are converged to about 5%, except beside narrow peaks and in dips. Those at the Fermi level are averaged over about 0.1 eV, so beside a steep edge they take in its tail.", "The rest of the states lies in shells that aren't named, such as most elements' outer s, or in no orbital, as between the atoms. Most metals' empty p shells aren't projected on, so their neighbours' counts and shares take in part of that weight.", "The d shell of Sc is wide enough to take in part of the neighbours' states, so its weight in the filled states and at the Fermi level can be too high.", "These states are calculated without spin–orbit coupling, which would split Pt 5d.", "The remaining notes are on the crystal's structure and ground state.", "r²SCAN puts the magnetic metals Cr, Fe and Co too low in energy beside many of their compounds, so one that has been made can seem unstable, most of all where that element is among its competing phases.", "r²SCAN can give a metal moments that are too large, or that the real one lacks, and can choose the wrong order."], "values": {"filled_shells": {"Sc 3d": {"electrons_per_atom": 2.0, "centre_eV": -1.82, "lower_mark_eV": -3.9, "upper_mark_eV": -0.5}, "Co 3d": {"electrons_per_atom": 7.9, "centre_eV": -1.65, "lower_mark_eV": -2.8, "upper_mark_eV": -0.7}, "Pt 5d": {"electrons_per_atom": 9.0, "centre_eV": -3.88, "lower_mark_eV": -4.9, "upper_mark_eV": -2.3}}, "states_at_the_fermi_level_per_eV_per_atom": 0.35, "mean_states_per_eV_per_atom_in_ranges_from_the_fermi_level": {"−1.5 to 0 eV": 1.38, "−0.3 to 0 eV": 0.38, "0 to 0.3 eV": 0.34, "0 to 1.5 eV": 0.45}, "shares_at_the_fermi_level_percent": {"Sc 3d": 43, "Co 3d": 16, "Pt 5d": 4, "the rest": 37}, "states_at_the_fermi_level_per_eV_per_atom_of_its_element": {"Sc 3d": 0.3, "Co 3d": 0.14, "Pt 5d": 0.14}}, "structure": {"cell": {"a": 3.178, "c": 15.821}, "sites": [["Sc", "1a", 0, 0, 0], ["Sc", "2g", 0, 0, 0.1966], ["Sc", "2g", 0, 0, 0.3929], ["Co", "2h", 0.5, 0.5, 0.0993], ["Co", "2h", 0.5, 0.5, 0.2987], ["Pt", "1d", 0.5, 0.5, 0.5]], "relaxed_in": "r²SCAN", "starting_structure": "a calculated one from the Alexandria database"}, "ground_state": {"method": "r²SCAN", "program": "our DFT code", "energy_above_hull_meV_per_atom": 19, "magnetic_order": "ferromagnetic"}, "notes_on_the_results": {"notes": ["Within 1.5 eV of the Fermi level the density of states, per eV and atom and averaged over about 0.1 eV, is highest (2.35) at the lower end of that range. Within 1.5 eV of the Fermi level it is lowest (0.32) at +0.55 eV."]}, "run_times": {"this_property": ["Our DFT code, r²SCAN single point with density of states (10 atoms, 363 k-points, 2,205-point k-mesh for the density of states, spin-polarised): 38 s on 16 vCPUs (AMD EPYC)."]}}